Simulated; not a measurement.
{"formula": "Pb5Bi2S8", "space_group": "P-3m1", "property": "electric field gradients and quadrupole couplings", "method": {"name": "r²SCAN+rVV10", "program": "dft", "known_error": "In our tests on 74 crystals, 83 quadrupole couplings of various elements lay typically 10% from the measured ones, and within 25% four times in five, though small ones can be far off."}, "notes": ["The gradients are for atoms at rest. Vzz is the tensor's principal value of largest size. A coupling is the size of eQVzz/h, for the isotope's tabulated quadrupole moment Q (Stone, IAEA, INDC(NDS)-0833, 2021, and for Bi arXiv:2503.19488). A site's number counts its element's sites in the structure's order. The gradients are calculated with harder PAW data than usual, which can change the gradients at elements other than Bi by about a tenth.", "Spin–orbit coupling is left out, which can move the gradients at and beside Pb and Bi. In our tests it moved some heavy elements' by next to nothing, and Bi's in Bi₂Se₃ by over half.", "The remaining notes are on the crystal's structure and ground state.", "The ground state's two gaps alone don't show whether spin–orbit coupling has inverted the bands.", "Without spin–orbit coupling, the gap in r²SCAN+rVV10 of a compound of Pb, Bi or Po can be far wider than the real one, as it is in PbTe and Bi₂Te₃.", "With spin–orbit coupling a gap in r²SCAN+rVV10 is usually too narrow, unless the bands are inverted, so it needn't be nearer the real one than the gap without."], "structure": {"cell": {"a": 4.131, "c": 26.537}, "sites": [["Pb", "1a", 0, 0, 0], ["Pb", "2d", "1/3", "2/3", 0.1317], ["Pb", "2d", "1/3", "2/3", 0.7362], ["Bi", "2c", 0, 0, 0.3981], ["S", "2c", 0, 0, 0.1975], ["S", "2d", "1/3", "2/3", 0.3292], ["S", "2d", "1/3", "2/3", 0.551], ["S", "2d", "1/3", "2/3", 0.9342]], "relaxed_in": "r²SCAN+rVV10", "starting_structure": "a calculated one, made by putting other elements into a structure from the Materials Project or the Crystallography Open Database and relaxing it with the learned potential PET-OMat"}, "values": {"sites": {"Pb1": {"Vzz_1e21_V_per_m2": -0.75, "asymmetry": 0.0}, "Pb2": {"Vzz_1e21_V_per_m2": -0.77, "asymmetry": 0.0}, "Pb3": {"Vzz_1e21_V_per_m2": -0.92, "asymmetry": 0.0}, "Bi": {"Vzz_1e21_V_per_m2": 3.04, "asymmetry": 0.0, "Vzz_axis": "along c", "isotope": "209Bi", "quadrupole_coupling_size_MHz": 31.0, "highest_NQR_line_MHz": 5.17}, "S1": {"Vzz_1e21_V_per_m2": 0.87, "asymmetry": 0.0, "isotope": "33S", "quadrupole_coupling_size_MHz": 1.45, "highest_NQR_line_MHz": 0.726}, "S2": {"Vzz_1e21_V_per_m2": 1.34, "asymmetry": 0.0, "isotope": "33S", "quadrupole_coupling_size_MHz": 2.25, "highest_NQR_line_MHz": 1.12}, "S3": {"Vzz_1e21_V_per_m2": -4.9, "asymmetry": 0.0, "isotope": "33S", "quadrupole_coupling_size_MHz": 8.21, "highest_NQR_line_MHz": 4.11}, "S4": {"Vzz_1e21_V_per_m2": 0.74, "asymmetry": 0.0, "isotope": "33S", "quadrupole_coupling_size_MHz": 1.25, "highest_NQR_line_MHz": 0.623}}}, "ground_state": {"method": "r²SCAN+rVV10", "program": "dft", "energy_above_hull_meV_per_atom": 16, "magnetic_order": "none"}, "notes_on_the_results": {"notes": ["By Löwdin's projections, Bi's p orbital along the axis of Vzz holds 0.72 electrons, and the two across it 0.73 each on average. These counts move charge from anions to cations, so they compare only between sites with like neighbours, and to about 0.03 electron. In our tests an imbalance of under 0.2 electron followed the gradient poorly."]}, "run_times": {"this_property": ["r²SCAN+rVV10 single point with electric field gradients (15 atoms, 144 k-points, 800 eV cutoff): 29 s on 16 vCPUs (Intel Xeon).", "r²SCAN+rVV10 single point (15 atoms, 144 k-points): 9 s on 16 vCPUs (AMD EPYC).", "Together these used 10 vCPU-minutes."]}}